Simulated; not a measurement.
{"formula": "K2SiP2", "space_group": "Ibam", "property": "electric field gradients and quadrupole couplings", "method": {"name": "r²SCAN+rVV10", "program": "dft", "known_error": "In our tests on 74 crystals, 83 quadrupole couplings of various elements lay typically 10% from the measured ones, and within 25% four times in five, though small ones can be far off."}, "notes": ["The gradients are for atoms at rest. Vzz is the tensor's principal value of largest size. A coupling is the size of eQVzz/h, for the isotope's tabulated quadrupole moment Q (Stone, IAEA, INDC(NDS)-0833, 2021).", "The remaining notes are on the crystal's structure and ground state.", "The gap in r²SCAN+rVV10 is typically 20 to 30% too narrow, by our tests."], "caution": "Some of these results are doubtful; see the notes after them.", "values": {"sites": {"K": {"Vzz_1e21_V_per_m2": 1.99, "asymmetry": 0.81, "Vzz_axis": "along c", "isotope": "39K", "quadrupole_coupling_size_MHz": 2.89, "highest_NQR_line_MHz": 1.6}, "Si": {"Vzz_1e21_V_per_m2": 0.38, "asymmetry": 0.74}, "P": {"Vzz_1e21_V_per_m2": 6.17, "asymmetry": 0.91}}}, "structure": {"cell": {"a": 6.805, "b": 12.898, "c": 6.071}, "sites": [["K", "8j", 0.1603, 0.3536, 0], ["Si", "4a", 0, 0, 0.25], ["P", "8j", 0.1666, 0.0968, 0]], "relaxed_in": "r²SCAN+rVV10", "starting_structure": "a calculated one from the Materials Project"}, "ground_state": {"method": "r²SCAN+rVV10", "program": "dft", "energy_above_hull_meV_per_atom": 0, "magnetic_order": "none"}, "notes_on_the_results": {"notes": ["Where the asymmetry is near 1, Vzz's sign and axis say little."]}, "run_times": {"this_property": ["r²SCAN+rVV10 single point with electric field gradients (10 atoms, 147 k-points): 14 s on 4 vCPUs (AMD EPYC)."]}}